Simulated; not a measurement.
{"formula": "Ni(NO3)3", "space_group": "Ima2", "property": "plasma frequency and Fermi velocity", "method": {"name": "r²SCAN+U (U = 2.4 eV on Ni)", "program": "The DFT code and BoltzTraP2 26.3.1", "known_error": "In our tests on 28 metals, its plasma frequencies missed the measured ones by 13% in the median and were mostly too high, most of all in the magnets Fe and FeSn, at 1.7 and 2.6 times the measured."}, "notes": ["BoltzTraP2 interpolated the bands from 8012 irreducible k-points. The sums over the Fermi surface are at 300 K, without spin–orbit coupling. The plasma frequency is Drude's, unscreened. All electrons are taken to have one mean free path λ, which isn't calculated. Correlations that make electrons heavier are left out.", "These figures depend on the U, and this method can leave a real Mott insulator metallic.", "These are the figures of the magnetic order that is given, and can change much with that order.", "The remaining notes are on the crystal's structure and ground state.", "r²SCAN+U can choose the wrong magnetic order, or give one to a crystal that really has none."], "caution": "Some of these results are doubtful; see the notes after them.", "structure": {"cell": {"a": 11.747, "b": 8.186, "c": 8.562}, "sites": [["Ni", "4a", 0, 0, 0], ["N", "4b", 0.25, 0.0018, 0.0025], ["N", "8c", 0.0023, 0.7234, 0.2304], ["O", "4b", 0.25, 0.6445, 0.515], ["O", "8c", 0.0449, 0.6445, 0.6807], ["O", "8c", 0.0471, 0.6792, 0.3593], ["O", "8c", 0.0711, 0.1472, 0.6645], ["O", "8c", 0.1598, 0.0878, 0.9957]], "relaxed_in": "r²SCAN+U (U = 2.4 eV on Ni)", "starting_structure": "a calculated one from the Alexandria database"}, "values": {"plasma_frequency_eV": 0.96, "rms_fermi_velocity_1e5_m_per_s": 2.16, "resistivity_times_mean_free_path_1e-16_ohm_m2": 124, "lowest_plasma_frequency_eV": 0.91, "highest_plasma_frequency_eV": 1.02, "resistivity_times_mean_free_path_along_best_axis_1e-16_ohm_m2": 108, "resistivity_times_mean_free_path_along_worst_axis_1e-16_ohm_m2": 135, "spin_polarisation_of_current_percent": 100}, "ground_state": {"method": "r²SCAN+U", "program": "dft", "energy_above_hull_meV_per_atom": 51, "magnetic_order": "ferromagnetic"}, "notes_on_the_results": {"notes": ["The plasma frequency is 1.02 eV along a, 0.93 along c and 0.91 along b, with a root mean square of 0.96.", "The resistivity times λ is 108 × 10⁻¹⁶ Ω m² along a, 131 along c and 135 along b, with a harmonic mean of 124.", "The mean plasma frequency is 0.96 eV for the majority spin and 0.00 eV for the minority spin, which add in squares. In these sums the two spins have 0.12 and 0.00 states per eV and atom. With one relaxation time, the current's spin polarisation is 100%, in favour of the majority spin.", "In this method it has few carriers, whose number rests on a slight overlap of the bands, so these figures are only rough.", "The remaining notes are on the crystal's structure and ground state.", "The crystal's relaxation began in space group Cc with 26 atoms in the primitive cell, and ended within 0.03 Å of the higher symmetry of space group Ima2.", "The crystal comes out as a metal with its U, which suits insulators: a U favours moments, and an order of charges or orbitals that would open a gap can be missed."]}, "run_times": {"this_property": ["r²SCAN+U single point with band energies, 32 runs (26 atoms, 6×6×6 k-mesh, spin-polarised): from 1.8 min (bands at 150 k-points) to 4.3 min (bands at 466 k-points) on 16 vCPUs (AMD EPYC), summing to 98 min.", "BoltzTraP2, band interpolation and Boltzmann transport, 5 runs (26 atoms): from 2 s (6 bands, 57 irreducible k-points) to 40 s (6 bands, 2,796 irreducible k-points) on 4 vCPUs, summing to 55 s.", "BoltzTraP2, band interpolation and Boltzmann transport (26 atoms, 6 bands, 8,012 irreducible k-points): 2.5 min on 32 vCPUs (Intel Xeon).", "Together these used 28 vCPU-hours."]}}